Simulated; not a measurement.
{"formula": "RbSc3F10", "space_group": "Pmma", "property": "orbital make-up of the electronic states", "method": {"name": "r²SCAN, with Löwdin's projections of the states", "program": "our DFT code", "known_error": "In our tests on 61 crystals, our DFT code and VASP agreed within 0.05 eV on a centre and 1 point on a share nine times in ten, but another choice of orbitals often changes a share by 10 to 60% of itself, and typically moves a centre by 0.1 eV, or by 0.3 for an early metal's d and 0.7 for a metal's p."}, "notes": ["Our DFT code projects the states on free atoms' orbitals, made orthogonal by Löwdin's method, and our own script averages over energy, so counts and shares are approximate.", "A shell's centre is the mean energy of the middle 80% of its filled states, over all its element's atoms, and its marks are the means around their 10% and 90% points. Its count includes its share of the bonds, so a formally empty shell has one too.", "What a shell has below the lowest energy that is counted, as in the 2s bands of N, O and F, is left out, so its count can be short.", "Energies are from the valence-band top, and states are counted down to −12 eV, or −17 for Rb 4p. A shell may have gaps between its marks, so its centre is a mean and needn't be a level. Weight in a distant band can pull a mark far out, and the centre too.", "The shares of the highest filled and the lowest empty state are means over any states that are degenerate with them. Those within 0.3 eV can differ, since a flatter band nearby can outweigh that state.", "The rest of the states lies in shells that aren't named, such as most elements' outer s, or in no orbital, as between the atoms. Most metals' empty p shells aren't projected on, so their neighbours' counts and shares take in part of that weight.", "The d shell of Sc is wide enough to take in part of the neighbours' states, so its weight in the filled states can be too high.", "These states are calculated without spin–orbit coupling, which would split Rb 4p.", "The remaining notes are on the crystal's structure and ground state.", "The gap of a halide in r²SCAN is typically 25 to 35% too narrow, by our tests."], "structure": {"cell": {"a": 7.921, "b": 7.587, "c": 6.605}, "sites": [["Rb", "2e", 0.25, 0, 0.0145], ["Sc", "2b", 0, 0.5, 0], ["Sc", "4h", 0, 0.2299, 0.5], ["F", "2d", 0, 0.5, 0.5], ["F", "2f", 0.25, 0.5, 0.0745], ["F", "4i", 0.0215, 0, 0.677], ["F", "4k", 0.25, 0.2193, 0.4381], ["F", "8l", 0.0467, 0.3044, 0.8024]], "relaxed_in": "r²SCAN", "starting_structure": "a calculated one from the Materials Cloud three-dimensional crystals database, as copied in the data set Massive Atomic Diversity"}, "values": {"filled_shells": {"Rb 4p": {"electrons_per_atom": 6.0, "centre_eV": -6.95, "lower_mark_eV": -7.1, "upper_mark_eV": -6.8}, "Sc 3d": {"electrons_per_atom": 1.0, "centre_eV": -2.62, "lower_mark_eV": -3.4, "upper_mark_eV": -1.4}, "F 2p": {"electrons_per_atom": 5.6, "centre_eV": -1.84, "lower_mark_eV": -3.2, "upper_mark_eV": -0.7}}, "shares_within_0.3_eV_of_the_valence_band_top_percent": {"F 2p": 99, "Sc 3d": 1, "the rest": 1}, "shares_within_0.3_eV_of_the_conduction_band_bottom_percent": {"Sc 3d": 97, "F 2p": 3, "the rest": 1}, "shares_of_the_highest_filled_state_percent": {"F 2p": 100}, "shares_of_the_lowest_empty_state_percent": {"Sc 3d": 100}}, "ground_state": {"method": "r²SCAN", "program": "our DFT code", "energy_above_hull_meV_per_atom": 2, "magnetic_order": "none"}, "notes_on_the_results": {"notes": ["The highest energy at which Rb 4p holds most of the states is −6.73 eV, and the next band begins 2.95 eV above that."]}, "run_times": {"this_property": ["Our DFT code, r²SCAN single point with density of states (28 atoms, 4×4×4 k-mesh, 504-point k-mesh for the density of states): 32 s on 16 vCPUs (AMD EPYC)."]}}